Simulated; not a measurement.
{"formula": "CdCr2S4", "space_group": "Fd-3m", "property": "a magnetic insulator's quasiparticle gap, and each spin's band edges", "method": {"name": "spin-polarised G₀W₀, starting from the crystal as relaxed in r²SCAN", "program": "VASP 6.6.1; our DFT code", "settings": {"start": "r²SCAN"}, "as_run": ["G₀W₀ from r²SCAN, by VASP, on its structure and magnetic order from r²SCAN, with the screening's full dependence on frequency and without spin–orbit coupling or phonons.", "The shifts are those of like states in self-consistent r²SCAN+U, at the edges' k-points and others near them in energy. That run has a U of 4 eV, starts from the collinear filling of the d orbitals, and tries no other."], "by_quantity": ["band gap, least direct gap: G₀W₀ from r²SCAN", "band gap: G₀W₀ from r²SCAN with spin–orbit coupling"], "spin_orbit_shift_from": {"band gap": "r²SCAN+U"}, "in_general": "One step of many-body perturbation theory corrects each spin's band edges, in the ground state's magnetic order. Multiplets and phonons are left out, as is spin–orbit coupling unless named. Against 15 magnets' measured, mostly optical gaps, G₀W₀ from r²SCAN missed by 0.35 eV on average. From HSE06 it was near for Mn²⁺, and otherwise 0.8–1.8 eV too wide. In one more, nearly gapless in r²SCAN, both were far too narrow. VASP calculates every self-energy. Our own scripts extrapolate its results in mesh and basis, carry the basis's effect from state to state by a fit, interpolate between k-points, and add spin–orbit shifts from r²SCAN+U, or else PBEsol+U.", "caveats": ["In tests on several magnets, a second GW code with other pseudopotentials gave gaps up to 0.6 eV wider or narrower, which the stated numerical error doesn't cover."]}, "structure": {"origin_choice": 2, "cell": {"a": 10.284}, "sites": [["Cd", "8a", 0.125, 0.125, 0.125], ["Cr", "16d", 0.5, 0.5, 0.5], ["S", "32e", 0.2652, 0.2652, 0.2652]], "relaxed_in": "r²SCAN", "starting_structure": "a measured one from the Crystallography Open Database"}, "values": {"band_gap_by_G₀W₀_from_r²SCAN_in_eV": 1.92, "least_direct_gap_within_one_spin_by_G₀W₀_from_r²SCAN_in_eV": 2.31, "splitting_of_the_conduction_edge_between_the_spins_by_G₀W₀_from_r²SCAN_in_eV": 0.47, "splitting_of_the_valence_edge_between_the_spins_by_G₀W₀_from_r²SCAN_in_eV": 0.39, "edges_in_opposite_spins_by_G₀W₀_from_r²SCAN": true, "band_gap_of_the_r²SCAN_run_from_which_G₀W₀_starts_in_eV": 1.32, "margin_from_the_conduction_edge_up_to_the_lowest_empty_d_level_by_G₀W₀_from_r²SCAN_in_eV": 0, "band_gap_by_G₀W₀_from_r²SCAN_with_spin–orbit_coupling_in_eV": 1.91, "splitting_of_the_conduction_edge_between_the_spins_by_G₀W₀_from_r²SCAN_with_spin–orbit_coupling_in_eV": 0.47, "margin_from_the_conduction_edge_up_to_the_lowest_empty_d_level_by_G₀W₀_from_r²SCAN_with_spin–orbit_coupling_in_eV": 0}, "notes_on_the_results": {"notes": ["G₀W₀ from r²SCAN, by VASP, on its structure and magnetic order from r²SCAN, with the screening's full dependence on frequency and without spin–orbit coupling or phonons.", "Band gap by G₀W₀: 1.92 eV, from the top of the valence bands at a point near k = (0.67, 0.67, 0) in the majority spin to the bottom of the conduction bands at Γ in the other. The least direct gap within one spin is 2.31 eV, at Γ. Here k is in the reciprocal axes of the conventional cell.", "The valence top of the majority spin lies 0.39 eV above the other spin's, and the conduction bottom of the minority spin lies 0.47 eV below the other spin's. In r²SCAN the two bottoms lie 0.27 eV apart.", "By their charge within the atoms' spheres, at the nearest k-points that were calculated, the states at the top are 36% S p and 34% Cr d, and those at the bottom 34% Cr d and 13% Cd s. Those at the other spin's bottom are 62% Cr d. In these runs r²SCAN's own gap is 1.32 eV, and these two states lie 1.41 eV apart in it. The electrons' permittivity ε∞, in the RPA on r²SCAN's orbitals, is 7.7 on the finest mesh, and 10.3 on the one before. The quasiparticles' weights Z are 0.72 at the top and 0.75 at the bottom.", "Convergence: meshes of 4 and 32 k-points, with the screening and the empty bands cut off at 100 eV, put the two edge states 1.90 eV apart. Extrapolating the mesh changes that by 0.00 eV, and extrapolating the basis by +0.02 eV. These steps are numerical, and only their sum is G₀W₀'s gap. The basis's effect was found on a coarse mesh, with cutoffs of up to 320 eV, and carried to these states by a fit on their orbitals. The gap's numerical error is about ±0.06 eV, mostly from the basis. The error of the conduction bottoms' distance is about ±0.06 eV.", "With spin–orbit coupling and the spins along c, the gap is 1.91 eV and the two spins' conduction bottoms lie 0.47 eV apart. The shifts are those of like states in self-consistent r²SCAN+U, at the edges' k-points and others near them in energy. That run has a U of 4 eV, starts from the collinear filling of the d orbitals, and tries no other."], "on_the_method": {"caveats": ["The gap's numerical error is about ±0.06 eV, mostly from the basis.", "The error of the conduction bottoms' distance is about ±0.06 eV."], "uncertainty_of_the_calculation": {"band gap": "0.06 eV"}}}, "run_times": {"this_calculation": ["Our DFT code, r²SCAN single point with band energies (14 atoms, 6×6×6 k-mesh, bands at 2 k-points, spin-polarised): 23 s on 4 vCPUs (Intel Xeon)."]}}